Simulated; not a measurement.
{"series": "A molecule breaks one of a surface atom's bonds (the proton's relay: none; the surface: Si₀.₅Ge₀.₅(100)-(2×1), with one H on each dimer atom; the site: 3; the bond: to *SiH (a dimer bond); the atom's end groups: H; the atom's bonds to the solid: 3)", "what_changes": "the etchant", "about": "These values are gathered from the members' own records, and the series may have further members that aren't given here. A pair of members is compared in the methods that have both. The methods disagree on it if two put it in opposite orders, each by more than any stated margin, and it's otherwise too close to tell if one is within that margin. Signs are counted likewise. A percentage is null where the mean size is within the margin. Agreement between methods doesn't show that they're right.", "quantities": [{"quantity": "the barrier from the lowest earlier minimum on the surface to the saddle, in eV", "methods_and_checks": [{"for": ["Cl₂"], "about": "Plane-wave PAW DFT on slabs in the DFT code, with no zero-point terms. A learned potential proposed the structures, r²SCAN+rVV10 converged them, and any other method is a single point on those. Where 17 saddles from the same search were set against experiments, mostly for small molecules on silicon and metals, r²SCAN+rVV10's energy from the gas was off by 0.38 eV on average (70% of their mean size), and too low in 16. Against seven measured activation energies of eliminations from silanes, halodisilanes and germanes in the gas, r²SCAN+rVV10 with zero-point terms was off by 0.18 eV on average (8%), and missed our mark on the changes between like reactions (0.28 eV off, or about 100% of their mean size). On those molecules ωB97M-V (7%) and CCSD(T) (5%) met our marks. The highest step of one atom's removal didn't predict the measured activation energies of eight whole etches of Si and SiO₂, and missed our mark. Three of those, all by halogens or their atoms, had a stage for which no path to a stable product was found, and the other five were off by 0.8 eV on average (about 80%). RPBE has no dispersion term, so can put a state that dispersion binds, as it does a large adsorbed molecule, far too high. The methods' agreement is therefore also counted without it. A value “on a cluster” is a hybrid's on the slab, corrected to the named method on a cluster that is cut from it, and so isn't independent of that hybrid's."}, {"for": ["F₂", "HCl", "HF", "H₂O", "H₂O₂"], "about": "Plane-wave PAW DFT on slabs in the DFT code, with no zero-point terms. A learned potential proposed the structures, r²SCAN+rVV10 converged them, and any other method is a single point on those. Where 17 saddles from the same search were set against experiments, mostly for small molecules on silicon and metals, r²SCAN+rVV10's energy from the gas was off by 0.38 eV on average (70% of their mean size), and too low in 16. Against seven measured activation energies of eliminations from silanes, halodisilanes and germanes in the gas, r²SCAN+rVV10 with zero-point terms was off by 0.18 eV on average (8%), and missed our mark on the changes between like reactions (0.28 eV off, or about 100% of their mean size). On those molecules ωB97M-V (7%) and CCSD(T) (5%) met our marks. The highest step of one atom's removal didn't predict the measured activation energies of eight whole etches of Si and SiO₂, and missed our mark. Three of those, all by halogens or their atoms, had a stage for which no path to a stable product was found, and the other five were off by 0.8 eV on average (about 80%). RPBE has no dispersion term, so can put a state that dispersion binds, as it does a large adsorbed molecule, far too high. The methods' agreement is therefore also counted without it."}], "members": [{"member": "Cl₂", "note": "Its own record lists a doubt. A search for the etchant's first reaction there has a record of its own. Its path was found by leading the etchant in along one line, and a free one may react elsewhere first. Its molecule's second half binds only later, and may well land elsewhere.", "r²SCAN+rVV10": 0.33, "HSE06-D3(BJ)": 0.54, "rev-vdW-DF2": 0.24, "RPBE": 0.33, "ωB97M-V on a cluster": 0.81}, {"member": "F₂", "note": "No path was found. A search for the etchant's first reaction there has a record of its own."}, {"member": "HCl", "note": "No path was found."}, {"member": "HF", "note": "Its own record lists a doubt.", "r²SCAN+rVV10": 1.63, "HSE06-D3(BJ)": 1.66, "rev-vdW-DF2": 1.45, "RPBE": 1.5, "ωB97M-V": 1.82}, {"member": "H₂O", "note": "Its own record lists a doubt.", "r²SCAN+rVV10": 1.59, "HSE06-D3(BJ)": 1.58, "rev-vdW-DF2": 1.43, "RPBE": 1.48, "ωB97M-V": 1.76}, {"member": "H₂O₂", "note": "No path was found. A search for the etchant's first reaction there has a record of its own. In r²SCAN+rVV10 a rough line to a product, with no converged saddle, rose by 0.73 eV."}], "agreement": {"margin": 0.03, "all methods but RPBE and ωB97M-V on a cluster": {"on_each_member's_sign": {"agree": 3, "disagree": 0}, "on_each_pair's_order": {"agree": 2, "disagree": 0, "too_close_to_tell": 1}}, "all methods": {"on_each_member's_sign": {"agree": 3, "disagree": 0}, "on_each_pair's_order": {"agree": 2, "disagree": 0, "too_close_to_tell": 1}}, "HSE06-D3(BJ) against r²SCAN+rVV10": {"on_each_member's_sign": {"agree": 3, "disagree": 0}, "on_each_pair's_order": {"agree": 3, "disagree": 0}, "mean_difference": 0.0767, "mean_absolute_difference_as_percent_of_the_mean_size": 7.0, "mean_absolute_difference_in_changes_between_members_as_percent_of_their_mean_size": 16.9}, "rev-vdW-DF2 against r²SCAN+rVV10": {"on_each_member's_sign": {"agree": 3, "disagree": 0}, "on_each_pair's_order": {"agree": 2, "disagree": 0, "too_close_to_tell": 1}, "mean_difference": -0.143, "mean_absolute_difference_as_percent_of_the_mean_size": 12.1, "mean_absolute_difference_in_changes_between_members_as_percent_of_their_mean_size": 6.9}, "ωB97M-V against r²SCAN+rVV10": {"on_each_member's_sign": {"agree": 2, "disagree": 0}, "on_each_pair's_order": {"agree": 1, "disagree": 0}, "mean_difference": 0.18, "mean_absolute_difference_as_percent_of_the_mean_size": 11.2, "mean_absolute_difference_in_changes_between_members_as_percent_of_their_mean_size": 50.0}, "RPBE against r²SCAN+rVV10": {"on_each_member's_sign": {"agree": 3, "disagree": 0}, "on_each_pair's_order": {"agree": 2, "disagree": 0, "too_close_to_tell": 1}, "mean_difference": -0.08, "mean_absolute_difference_as_percent_of_the_mean_size": 6.8, "mean_absolute_difference_in_changes_between_members_as_percent_of_their_mean_size": 10.0}}}, {"quantity": "the largest rise on the whole way from the reactants to the products, any desorption included, in eV", "methods_and_checks": [{"for": ["Cl₂"], "about": "Plane-wave PAW DFT on slabs in the DFT code, with no zero-point terms. A learned potential proposed the structures, r²SCAN+rVV10 converged them, and any other method is a single point on those. Where 17 saddles from the same search were set against experiments, mostly for small molecules on silicon and metals, r²SCAN+rVV10's energy from the gas was off by 0.38 eV on average (70% of their mean size), and too low in 16. Against seven measured activation energies of eliminations from silanes, halodisilanes and germanes in the gas, r²SCAN+rVV10 with zero-point terms was off by 0.18 eV on average (8%), and missed our mark on the changes between like reactions (0.28 eV off, or about 100% of their mean size). On those molecules ωB97M-V (7%) and CCSD(T) (5%) met our marks. The highest step of one atom's removal didn't predict the measured activation energies of eight whole etches of Si and SiO₂, and missed our mark. Three of those, all by halogens or their atoms, had a stage for which no path to a stable product was found, and the other five were off by 0.8 eV on average (about 80%). RPBE has no dispersion term, so can put a state that dispersion binds, as it does a large adsorbed molecule, far too high. The methods' agreement is therefore also counted without it. A value “on a cluster” is a hybrid's on the slab, corrected to the named method on a cluster that is cut from it, and so isn't independent of that hybrid's."}, {"for": ["F₂", "HCl", "HF", "H₂O", "H₂O₂"], "about": "Plane-wave PAW DFT on slabs in the DFT code, with no zero-point terms. A learned potential proposed the structures, r²SCAN+rVV10 converged them, and any other method is a single point on those. Where 17 saddles from the same search were set against experiments, mostly for small molecules on silicon and metals, r²SCAN+rVV10's energy from the gas was off by 0.38 eV on average (70% of their mean size), and too low in 16. Against seven measured activation energies of eliminations from silanes, halodisilanes and germanes in the gas, r²SCAN+rVV10 with zero-point terms was off by 0.18 eV on average (8%), and missed our mark on the changes between like reactions (0.28 eV off, or about 100% of their mean size). On those molecules ωB97M-V (7%) and CCSD(T) (5%) met our marks. The highest step of one atom's removal didn't predict the measured activation energies of eight whole etches of Si and SiO₂, and missed our mark. Three of those, all by halogens or their atoms, had a stage for which no path to a stable product was found, and the other five were off by 0.8 eV on average (about 80%). RPBE has no dispersion term, so can put a state that dispersion binds, as it does a large adsorbed molecule, far too high. The methods' agreement is therefore also counted without it."}], "members": [{"member": "Cl₂", "note": "Its own record lists a doubt. A search for the etchant's first reaction there has a record of its own. Its path was found by leading the etchant in along one line, and a free one may react elsewhere first. Its molecule's second half binds only later, and may well land elsewhere.", "r²SCAN+rVV10": 0.33, "HSE06-D3(BJ)": 0.54, "rev-vdW-DF2": 0.24, "RPBE": 0.42, "ωB97M-V on a cluster": 0.81}, {"member": "F₂", "note": "No path was found. A search for the etchant's first reaction there has a record of its own."}, {"member": "HCl", "note": "No path was found."}, {"member": "HF", "note": "Its own record lists a doubt.", "r²SCAN+rVV10": 1.63, "HSE06-D3(BJ)": 1.66, "rev-vdW-DF2": 1.45, "RPBE": 1.53, "ωB97M-V": 1.82}, {"member": "H₂O", "note": "Its own record lists a doubt.", "r²SCAN+rVV10": 1.59, "HSE06-D3(BJ)": 1.58, "rev-vdW-DF2": 1.43, "RPBE": 1.57, "ωB97M-V": 1.76}, {"member": "H₂O₂", "note": "No path was found. A search for the etchant's first reaction there has a record of its own. In r²SCAN+rVV10 a rough line to a product, with no converged saddle, rose by 0.73 eV, before any desorption."}], "agreement": {"margin": 0.03, "all methods but RPBE and ωB97M-V on a cluster": {"on_each_member's_sign": {"agree": 3, "disagree": 0}, "on_each_pair's_order": {"agree": 2, "disagree": 0, "too_close_to_tell": 1}}, "all methods": {"on_each_member's_sign": {"agree": 3, "disagree": 0}, "on_each_pair's_order": {"agree": 2, "disagree": 1}}, "HSE06-D3(BJ) against r²SCAN+rVV10": {"on_each_member's_sign": {"agree": 3, "disagree": 0}, "on_each_pair's_order": {"agree": 3, "disagree": 0}, "mean_difference": 0.0767, "mean_absolute_difference_as_percent_of_the_mean_size": 7.0, "mean_absolute_difference_in_changes_between_members_as_percent_of_their_mean_size": 16.9}, "rev-vdW-DF2 against r²SCAN+rVV10": {"on_each_member's_sign": {"agree": 3, "disagree": 0}, "on_each_pair's_order": {"agree": 2, "disagree": 0, "too_close_to_tell": 1}, "mean_difference": -0.143, "mean_absolute_difference_as_percent_of_the_mean_size": 12.1, "mean_absolute_difference_in_changes_between_members_as_percent_of_their_mean_size": 6.9}, "ωB97M-V against r²SCAN+rVV10": {"on_each_member's_sign": {"agree": 2, "disagree": 0}, "on_each_pair's_order": {"agree": 1, "disagree": 0}, "mean_difference": 0.18, "mean_absolute_difference_as_percent_of_the_mean_size": 11.2, "mean_absolute_difference_in_changes_between_members_as_percent_of_their_mean_size": 50.0}, "RPBE against r²SCAN+rVV10": {"on_each_member's_sign": {"agree": 3, "disagree": 0}, "on_each_pair's_order": {"agree": 2, "disagree": 1}, "mean_difference": -0.01, "mean_absolute_difference_as_percent_of_the_mean_size": 5.9, "mean_absolute_difference_in_changes_between_members_as_percent_of_their_mean_size": 14.6}}}, {"quantity": "the saddle's energy from the gas, in eV", "methods_and_checks": [{"for": ["Cl₂"], "about": "Plane-wave PAW DFT on slabs in the DFT code, with no zero-point terms. A learned potential proposed the structures, r²SCAN+rVV10 converged them, and any other method is a single point on those. Where 17 saddles from the same search were set against experiments, mostly for small molecules on silicon and metals, r²SCAN+rVV10's energy from the gas was off by 0.38 eV on average (70% of their mean size), and too low in 16. Against seven measured activation energies of eliminations from silanes, halodisilanes and germanes in the gas, r²SCAN+rVV10 with zero-point terms was off by 0.18 eV on average (8%), and missed our mark on the changes between like reactions (0.28 eV off, or about 100% of their mean size). On those molecules ωB97M-V (7%) and CCSD(T) (5%) met our marks. The highest step of one atom's removal didn't predict the measured activation energies of eight whole etches of Si and SiO₂, and missed our mark. Three of those, all by halogens or their atoms, had a stage for which no path to a stable product was found, and the other five were off by 0.8 eV on average (about 80%). RPBE has no dispersion term, so can put a state that dispersion binds, as it does a large adsorbed molecule, far too high. The methods' agreement is therefore also counted without it. A value “on a cluster” is a hybrid's on the slab, corrected to the named method on a cluster that is cut from it, and so isn't independent of that hybrid's."}, {"for": ["F₂", "HCl", "HF", "H₂O", "H₂O₂"], "about": "Plane-wave PAW DFT on slabs in the DFT code, with no zero-point terms. A learned potential proposed the structures, r²SCAN+rVV10 converged them, and any other method is a single point on those. Where 17 saddles from the same search were set against experiments, mostly for small molecules on silicon and metals, r²SCAN+rVV10's energy from the gas was off by 0.38 eV on average (70% of their mean size), and too low in 16. Against seven measured activation energies of eliminations from silanes, halodisilanes and germanes in the gas, r²SCAN+rVV10 with zero-point terms was off by 0.18 eV on average (8%), and missed our mark on the changes between like reactions (0.28 eV off, or about 100% of their mean size). On those molecules ωB97M-V (7%) and CCSD(T) (5%) met our marks. The highest step of one atom's removal didn't predict the measured activation energies of eight whole etches of Si and SiO₂, and missed our mark. Three of those, all by halogens or their atoms, had a stage for which no path to a stable product was found, and the other five were off by 0.8 eV on average (about 80%). RPBE has no dispersion term, so can put a state that dispersion binds, as it does a large adsorbed molecule, far too high. The methods' agreement is therefore also counted without it."}], "members": [{"member": "Cl₂", "note": "Its own record lists a doubt. A search for the etchant's first reaction there has a record of its own. Its path was found by leading the etchant in along one line, and a free one may react elsewhere first. Its molecule's second half binds only later, and may well land elsewhere.", "r²SCAN+rVV10": 0.04, "HSE06-D3(BJ)": 0.24, "rev-vdW-DF2": -0.08, "RPBE": 0.42, "ωB97M-V on a cluster": 0.66}, {"member": "F₂", "note": "No path was found. A search for the etchant's first reaction there has a record of its own."}, {"member": "HCl", "note": "No path was found."}, {"member": "HF", "note": "Its own record lists a doubt.", "r²SCAN+rVV10": 1.39, "HSE06-D3(BJ)": 1.47, "rev-vdW-DF2": 1.26, "RPBE": 1.53, "ωB97M-V": 1.61}, {"member": "H₂O", "note": "Its own record lists a doubt.", "r²SCAN+rVV10": 1.33, "HSE06-D3(BJ)": 1.34, "rev-vdW-DF2": 1.21, "RPBE": 1.57, "ωB97M-V": 1.49}, {"member": "H₂O₂", "note": "No path was found. A search for the etchant's first reaction there has a record of its own. In r²SCAN+rVV10 a rough line to a product, with no converged saddle, had its top at +0.64 eV."}], "agreement": {"margin": 0.03, "all methods but RPBE and ωB97M-V on a cluster": {"on_each_member's_sign": {"agree": 2, "disagree": 1}, "on_each_pair's_order": {"agree": 3, "disagree": 0}}, "all methods": {"on_each_member's_sign": {"agree": 2, "disagree": 1}, "on_each_pair's_order": {"agree": 2, "disagree": 1}}, "HSE06-D3(BJ) against r²SCAN+rVV10": {"on_each_member's_sign": {"agree": 3, "disagree": 0}, "on_each_pair's_order": {"agree": 3, "disagree": 0}, "mean_difference": 0.0967, "mean_absolute_difference_as_percent_of_the_mean_size": 10.5, "mean_absolute_difference_in_changes_between_members_as_percent_of_their_mean_size": 14.1}, "rev-vdW-DF2 against r²SCAN+rVV10": {"on_each_member's_sign": {"agree": 2, "disagree": 1}, "on_each_pair's_order": {"agree": 3, "disagree": 0}, "mean_difference": -0.123, "mean_absolute_difference_as_percent_of_the_mean_size": 13.4, "mean_absolute_difference_in_changes_between_members_as_percent_of_their_mean_size": 0.7}, "ωB97M-V against r²SCAN+rVV10": {"on_each_member's_sign": {"agree": 2, "disagree": 0}, "on_each_pair's_order": {"agree": 1, "disagree": 0}, "mean_difference": 0.19, "mean_absolute_difference_as_percent_of_the_mean_size": 14.0, "mean_absolute_difference_in_changes_between_members_as_percent_of_their_mean_size": 100.0}, "RPBE against r²SCAN+rVV10": {"on_each_member's_sign": {"agree": 3, "disagree": 0}, "on_each_pair's_order": {"agree": 2, "disagree": 1}, "mean_difference": 0.253, "mean_absolute_difference_as_percent_of_the_mean_size": 27.5, "mean_absolute_difference_in_changes_between_members_as_percent_of_their_mean_size": 17.8}}}, {"quantity": "the adsorption energy, in eV", "methods_and_checks": [{"for": ["Cl₂"], "about": "Plane-wave PAW DFT on slabs in the DFT code, with no zero-point terms. A learned potential proposed the structures, r²SCAN+rVV10 converged them, and any other method is a single point on those. Where 17 saddles from the same search were set against experiments, mostly for small molecules on silicon and metals, r²SCAN+rVV10's energy from the gas was off by 0.38 eV on average (70% of their mean size), and too low in 16. Against seven measured activation energies of eliminations from silanes, halodisilanes and germanes in the gas, r²SCAN+rVV10 with zero-point terms was off by 0.18 eV on average (8%), and missed our mark on the changes between like reactions (0.28 eV off, or about 100% of their mean size). On those molecules ωB97M-V (7%) and CCSD(T) (5%) met our marks. The highest step of one atom's removal didn't predict the measured activation energies of eight whole etches of Si and SiO₂, and missed our mark. Three of those, all by halogens or their atoms, had a stage for which no path to a stable product was found, and the other five were off by 0.8 eV on average (about 80%). RPBE has no dispersion term, so can put a state that dispersion binds, as it does a large adsorbed molecule, far too high. The methods' agreement is therefore also counted without it. A value “on a cluster” is a hybrid's on the slab, corrected to the named method on a cluster that is cut from it, and so isn't independent of that hybrid's."}, {"for": ["HCl", "HF", "H₂O"], "about": "Plane-wave PAW DFT on slabs in the DFT code, with no zero-point terms. A learned potential proposed the structures, r²SCAN+rVV10 converged them, and any other method is a single point on those. Where 17 saddles from the same search were set against experiments, mostly for small molecules on silicon and metals, r²SCAN+rVV10's energy from the gas was off by 0.38 eV on average (70% of their mean size), and too low in 16. Against seven measured activation energies of eliminations from silanes, halodisilanes and germanes in the gas, r²SCAN+rVV10 with zero-point terms was off by 0.18 eV on average (8%), and missed our mark on the changes between like reactions (0.28 eV off, or about 100% of their mean size). On those molecules ωB97M-V (7%) and CCSD(T) (5%) met our marks. The highest step of one atom's removal didn't predict the measured activation energies of eight whole etches of Si and SiO₂, and missed our mark. Three of those, all by halogens or their atoms, had a stage for which no path to a stable product was found, and the other five were off by 0.8 eV on average (about 80%). RPBE has no dispersion term, so can put a state that dispersion binds, as it does a large adsorbed molecule, far too high. The methods' agreement is therefore also counted without it."}], "members": [{"member": "Cl₂", "note": "Its own record lists a doubt. A search for the etchant's first reaction there has a record of its own.", "r²SCAN+rVV10": -0.3, "HSE06-D3(BJ)": -0.3, "rev-vdW-DF2": -0.33, "RPBE": 0.09, "ωB97M-V on a cluster": -0.15}, {"member": "HCl", "note": "Its own record lists a doubt.", "r²SCAN+rVV10": -0.2, "HSE06-D3(BJ)": -0.25, "rev-vdW-DF2": -0.19, "RPBE": 0.14, "ωB97M-V": -0.22}, {"member": "HF", "note": "Its own record lists a doubt.", "r²SCAN+rVV10": -0.24, "HSE06-D3(BJ)": -0.19, "rev-vdW-DF2": -0.2, "RPBE": 0.03, "ωB97M-V": -0.22}, {"member": "H₂O", "note": "Its own record lists a doubt.", "r²SCAN+rVV10": -0.26, "HSE06-D3(BJ)": -0.24, "rev-vdW-DF2": -0.22, "RPBE": 0.09, "ωB97M-V": -0.27}], "agreement": {"margin": 0.03, "all methods but RPBE and ωB97M-V on a cluster": {"on_each_member's_sign": {"agree": 4, "disagree": 0}, "on_each_pair's_order": {"agree": 3, "disagree": 1, "too_close_to_tell": 2}}, "all methods": {"on_each_member's_sign": {"agree": 0, "disagree": 3, "too_close_to_tell": 1}, "on_each_pair's_order": {"agree": 1, "disagree": 3, "too_close_to_tell": 2}}, "HSE06-D3(BJ) against r²SCAN+rVV10": {"on_each_member's_sign": {"agree": 4, "disagree": 0}, "on_each_pair's_order": {"agree": 3, "disagree": 1, "too_close_to_tell": 2}, "mean_difference": 0.005, "mean_absolute_difference_as_percent_of_the_mean_size": 12.0, "mean_absolute_difference_in_changes_between_members_as_percent_of_their_mean_size": 100.0}, "rev-vdW-DF2 against r²SCAN+rVV10": {"on_each_member's_sign": {"agree": 4, "disagree": 0}, "on_each_pair's_order": {"agree": 3, "disagree": 0, "too_close_to_tell": 3}, "mean_difference": 0.015, "mean_absolute_difference_as_percent_of_the_mean_size": 12.0, "mean_absolute_difference_in_changes_between_members_as_percent_of_their_mean_size": 75.0}, "ωB97M-V against r²SCAN+rVV10": {"on_each_member's_sign": {"agree": 3, "disagree": 0}, "on_each_pair's_order": {"agree": 1, "disagree": 0, "too_close_to_tell": 2}, "mean_difference": -0.00333, "mean_absolute_difference_as_percent_of_the_mean_size": 7.1, "mean_absolute_difference_in_changes_between_members_as_percent_of_their_mean_size": 66.7}, "RPBE against r²SCAN+rVV10": {"on_each_member's_sign": {"agree": 0, "disagree": 3, "too_close_to_tell": 1}, "on_each_pair's_order": {"agree": 3, "disagree": 1, "too_close_to_tell": 2}, "mean_difference": 0.338, "mean_absolute_difference_as_percent_of_the_mean_size": 135.0, "mean_absolute_difference_in_changes_between_members_as_percent_of_their_mean_size": 115.6}}}, {"quantity": "the reaction energy, in eV", "methods_and_checks": [{"for": ["Cl₂"], "about": "Plane-wave PAW DFT on slabs in the DFT code, with no zero-point terms. A learned potential proposed the structures, r²SCAN+rVV10 converged them, and any other method is a single point on those. Where 17 saddles from the same search were set against experiments, mostly for small molecules on silicon and metals, r²SCAN+rVV10's energy from the gas was off by 0.38 eV on average (70% of their mean size), and too low in 16. Against seven measured activation energies of eliminations from silanes, halodisilanes and germanes in the gas, r²SCAN+rVV10 with zero-point terms was off by 0.18 eV on average (8%), and missed our mark on the changes between like reactions (0.28 eV off, or about 100% of their mean size). On those molecules ωB97M-V (7%) and CCSD(T) (5%) met our marks. The highest step of one atom's removal didn't predict the measured activation energies of eight whole etches of Si and SiO₂, and missed our mark. Three of those, all by halogens or their atoms, had a stage for which no path to a stable product was found, and the other five were off by 0.8 eV on average (about 80%). RPBE has no dispersion term, so can put a state that dispersion binds, as it does a large adsorbed molecule, far too high. The methods' agreement is therefore also counted without it. A value “on a cluster” is a hybrid's on the slab, corrected to the named method on a cluster that is cut from it, and so isn't independent of that hybrid's."}, {"for": ["F₂", "HCl", "HF", "H₂O", "H₂O₂"], "about": "Plane-wave PAW DFT on slabs in the DFT code, with no zero-point terms. A learned potential proposed the structures, r²SCAN+rVV10 converged them, and any other method is a single point on those. Where 17 saddles from the same search were set against experiments, mostly for small molecules on silicon and metals, r²SCAN+rVV10's energy from the gas was off by 0.38 eV on average (70% of their mean size), and too low in 16. Against seven measured activation energies of eliminations from silanes, halodisilanes and germanes in the gas, r²SCAN+rVV10 with zero-point terms was off by 0.18 eV on average (8%), and missed our mark on the changes between like reactions (0.28 eV off, or about 100% of their mean size). On those molecules ωB97M-V (7%) and CCSD(T) (5%) met our marks. The highest step of one atom's removal didn't predict the measured activation energies of eight whole etches of Si and SiO₂, and missed our mark. Three of those, all by halogens or their atoms, had a stage for which no path to a stable product was found, and the other five were off by 0.8 eV on average (about 80%). RPBE has no dispersion term, so can put a state that dispersion binds, as it does a large adsorbed molecule, far too high. The methods' agreement is therefore also counted without it."}], "members": [{"member": "Cl₂", "note": "Its own record lists a doubt. A search for the etchant's first reaction there has a record of its own. It's to the lowest product found. The path's own is -3.21 eV in r²SCAN+rVV10.", "r²SCAN+rVV10": -3.36, "HSE06-D3(BJ)": -3.37, "rev-vdW-DF2": -3.1, "RPBE": -2.51, "ωB97M-V on a cluster": -3.43}, {"member": "F₂", "note": "Its own record lists a doubt. A search for the etchant's first reaction there has a record of its own. It's to the lowest product found. The first search's product gives -7.08 eV in r²SCAN+rVV10.", "r²SCAN+rVV10": -7.23, "HSE06-D3(BJ)": -7.05, "rev-vdW-DF2": -6.88, "RPBE": -6.31, "ωB97M-V": -7.34}, {"member": "HCl", "note": "Its own record lists a doubt. It's to the lowest product found. The first search's product gives -0.63 eV in r²SCAN+rVV10. ", "r²SCAN+rVV10": -0.69, "HSE06-D3(BJ)": -0.71, "rev-vdW-DF2": -0.63, "RPBE": -0.13, "ωB97M-V": -0.78}, {"member": "HF", "note": "Its own record lists a doubt. It's to the lowest product found. The path's own is -0.43 eV in r²SCAN+rVV10. ", "r²SCAN+rVV10": -0.54, "HSE06-D3(BJ)": -0.36, "rev-vdW-DF2": -0.45, "RPBE": -0.07, "ωB97M-V": -0.57}, {"member": "H₂O", "note": "Its own record lists a doubt. It's to the lowest product found. The path's own is -0.01 eV in r²SCAN+rVV10. ", "r²SCAN+rVV10": -0.13, "HSE06-D3(BJ)": -0.01, "rev-vdW-DF2": -0.06, "RPBE": 0.41, "ωB97M-V": -0.18}, {"member": "H₂O₂", "note": "Its own record lists a doubt. A search for the etchant's first reaction there has a record of its own.", "r²SCAN+rVV10": -4.66, "HSE06-D3(BJ)": -4.52, "rev-vdW-DF2": -4.38, "RPBE": -3.79, "ωB97M-V": -4.69}], "agreement": {"margin": 0.03, "all methods but RPBE and ωB97M-V on a cluster": {"on_each_member's_sign": {"agree": 5, "disagree": 0, "too_close_to_tell": 1}, "on_each_pair's_order": {"agree": 15, "disagree": 0}}, "all methods": {"on_each_member's_sign": {"agree": 5, "disagree": 1}, "on_each_pair's_order": {"agree": 15, "disagree": 0}}, "HSE06-D3(BJ) against r²SCAN+rVV10": {"on_each_member's_sign": {"agree": 5, "disagree": 0, "too_close_to_tell": 1}, "on_each_pair's_order": {"agree": 15, "disagree": 0}, "mean_difference": 0.0983, "mean_absolute_difference_as_percent_of_the_mean_size": 3.9, "mean_absolute_difference_in_changes_between_members_as_percent_of_their_mean_size": 3.1}, "rev-vdW-DF2 against r²SCAN+rVV10": {"on_each_member's_sign": {"agree": 6, "disagree": 0}, "on_each_pair's_order": {"agree": 15, "disagree": 0}, "mean_difference": 0.185, "mean_absolute_difference_as_percent_of_the_mean_size": 6.7, "mean_absolute_difference_in_changes_between_members_as_percent_of_their_mean_size": 4.5}, "ωB97M-V against r²SCAN+rVV10": {"on_each_member's_sign": {"agree": 5, "disagree": 0}, "on_each_pair's_order": {"agree": 10, "disagree": 0}, "mean_difference": -0.062, "mean_absolute_difference_as_percent_of_the_mean_size": 2.3, "mean_absolute_difference_in_changes_between_members_as_percent_of_their_mean_size": 1.2}, "RPBE against r²SCAN+rVV10": {"on_each_member's_sign": {"agree": 5, "disagree": 1}, "on_each_pair's_order": {"agree": 15, "disagree": 0}, "mean_difference": 0.702, "mean_absolute_difference_as_percent_of_the_mean_size": 25.3, "mean_absolute_difference_in_changes_between_members_as_percent_of_their_mean_size": 7.0}}}]}